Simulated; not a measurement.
{"formula": "Ag(O2)F", "space_group": "P2_1", "property": "electric field gradients and quadrupole couplings", "method": {"name": "r²SCAN+rVV10", "program": "dft", "known_error": "In our tests on 74 crystals, none a known magnet or with a U, 83 quadrupole couplings lay typically 10% from the measured ones, but small ones can be far off, and in four salts with nearly degenerate d orbitals Fe's Mössbauer splittings were mostly 1.6 to 3 times too large."}, "notes": ["The gradients are for atoms at rest. Vzz is the tensor's principal value of largest size. A coupling is the size of eQVzz/h, for the isotope's tabulated quadrupole moment Q (Stone, IAEA, INDC(NDS)-0833, 2021). A site's number counts its element's sites in the structure's order.", "The gradients are those of the magnetic state, whose order, uneven filling of the orbitals or slight distortion can give a site a gradient or an asymmetry that the structure's symmetry forbids. Where it makes a site's atoms differ, the largest is given. An NQR line leaves out the hyperfine field of that order, which would split it.", "The remaining notes are on the crystal's structure and ground state.", "Where the moments lie on non-metals, the gap in r²SCAN+rVV10 can be far narrower than a hybrid functional's.", "r²SCAN+rVV10 can choose the wrong magnetic order, or give one to a crystal that really has none."], "caution": "Some of these results are doubtful; see the notes after them.", "values": {"sites": {"Ag": {"Vzz_1e21_V_per_m2": -6.22, "asymmetry": 0.89}, "O1": {"Vzz_1e21_V_per_m2": 16.7, "asymmetry": 0.3, "Vzz_axis": "towards a neighbouring O", "isotope": "17O", "quadrupole_coupling_size_MHz": 10.4, "highest_NQR_line_MHz": 3.06}, "O2": {"Vzz_1e21_V_per_m2": 17.7, "asymmetry": 0.35, "Vzz_axis": "towards a neighbouring O", "isotope": "17O", "quadrupole_coupling_size_MHz": 10.9, "highest_NQR_line_MHz": 3.2}, "F": {"Vzz_1e21_V_per_m2": -7.68, "asymmetry": 0.69}}}, "structure": {"cell": {"a": 4.028, "b": 5.222, "c": 5.195, "beta": 100.71}, "sites": [["Ag", "2a", 0.2474, 0, 0.3187], ["O", "2a", 0.2262, 0.2333, 0.954], ["O", "2a", 0.4451, 0.1759, 0.8228], ["F", "2a", 0.2158, 0.6883, 0.6033]], "relaxed_in": "r²SCAN+rVV10", "starting_structure": "a calculated one from the Alexandria database"}, "ground_state": {"method": "r²SCAN+rVV10", "program": "dft", "energy_above_hull_meV_per_atom": 78, "magnetic_order": "antiferromagnetic", "kind_of_order_is_decided_in_this_method": false}, "notes_on_the_results": {"notes": ["By Löwdin's projections, O1's p orbital along the axis of Vzz holds 1.15 electrons, and the two across it 1.57 each on average; O2's p orbital along the axis of Vzz holds 1.14 electrons, and the two across it 1.57 each on average. These counts move charge from anions to cations, so they compare only between sites with like neighbours, and to about 0.03 electron. In our tests such counts followed large changes of a gradient, but not always those of about 10%.", "Where the asymmetry is near 1, Vzz's sign and axis say little.", "The remaining notes are on the crystal's structure and ground state.", "The crystal's relaxation began in space group C222_1 with 8 atoms in the primitive cell, and didn't keep that symmetry.", "Another structure of this formula, one from OQMD in space group P2_1 too but with its atoms arranged differently, lies 10 meV per atom below the crystal.", "The magnetic order is undecided, since a start with parallel spins from this structure ends lower.", "Relaxed from the crystal's structure, a start with parallel spins ends as low or lower, so the magnetic order is in doubt."]}, "run_times": {"this_property": ["r²SCAN+rVV10 single point with electric field gradients (16 atoms, 192 k-points, spin-polarised): 33 s on 16 vCPUs (AMD EPYC).", "r²SCAN+rVV10 single point (16 atoms, 192 k-points, spin-polarised): 56 s on 16 vCPUs (Intel Xeon).", "Together these used 24 vCPU-minutes."]}}